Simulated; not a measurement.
{"formula": "NaCaB5O9", "space_group": "P2_1/c", "property": "spin–orbit splittings at the band edges", "method": {"name": "r²SCAN with spin–orbit coupling", "program": "dft", "known_error": "In our tests on 11 semiconductors with no atom heavier than tellurium, r²SCAN's split-off energies were typically 5% under the measured ones (in Carrier and Wei, arXiv:cond-mat/0403409), while its gaps are usually too narrow, and its spin splittings have had only one test against measurement (Sakano et al., arXiv:1205.3005)."}, "notes": ["The bands, and so the gap, were made self-consistent with spin–orbit coupling, with no atom moved.", "The crystal has an inversion, which with time reversal keeps every level twofold, so no band's spins are split.", "The remaining notes are on the crystal's structure and ground state.", "The gap in r²SCAN is typically 20 to 30% too narrow, by our tests."], "structure": {"cell": {"a": 6.429, "b": 13.825, "c": 7.821, "beta": 108.91}, "sites": [["Na", "4e", 0.0268, 0.0891, 0.3428], ["Ca", "4e", 0.3997, 0.7378, 0.4292], ["B", "4e", 0.0695, 0.1411, 0.8781], ["B", "4e", 0.0928, 0.2457, 0.6277], ["B", "4e", 0.2725, 0.546, 0.7303], ["B", "4e", 0.3532, 0.1097, 0.7392], ["B", "4e", 0.4151, 0.5622, 0.1691], ["O", "4e", 0.0172, 0.7208, 0.7561], ["O", "4e", 0.0252, 0.1694, 0.0418], ["O", "4e", 0.054, 0.5534, 0.6911], ["O", "4e", 0.2558, 0.1886, 0.602], ["O", "4e", 0.2768, 0.0155, 0.659], ["O", "4e", 0.3027, 0.1291, 0.9029], ["O", "4e", 0.3429, 0.654, 0.1482], ["O", "4e", 0.3621, 0.0426, 0.2952], ["O", "4e", 0.4055, 0.6222, 0.7185]], "relaxed_in": "r²SCAN", "starting_structure": "a calculated one from the Open Quantum Materials Database"}, "values": {"r²SCAN_gap_without_the_coupling_eV": 6.08, "r²SCAN_gap_with_the_coupling_eV": 6.08, "valence_top_at": "Γ", "conduction_bottom_at": "Γ", "valence_spin_splitting_meV": 0, "valence_spin_splitting_coefficient_α_eV_Å": 0, "conduction_spin_splitting_meV": 0, "conduction_spin_splitting_coefficient_α_eV_Å": 0}, "ground_state": {"method": "r²SCAN", "program": "dft", "energy_above_hull_meV_per_atom": 2, "magnetic_order": "none"}, "notes_on_the_results": {"notes": ["Without the coupling, neither edge is a threefold level that lies clear of the other bands, so no split-off energy is given."]}, "run_times": {"this_property": ["r²SCAN+SOC single point with band energies (64 atoms, 20 k-points, with a search for the band edges over many further k-points): 38 s on 16 vCPUs (AMD EPYC)."]}}